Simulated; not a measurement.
{"formula": "W2Se3S", "space_group": "P-6m2", "property": "vacancy", "of": {"defect": "Se vacancy", "site": ["Se", "2g", 0, 0, 0.1897], "charge": 0}, "method": {"name": "r²SCAN+rVV10 supercell, relaxed in a fixed cell", "program": "dft", "known_error": "In 25 pure metals the vacancy's energy was 0.3 eV from the measured one on average and up to 1.1 eV off, and five vacancies other than O's in compounds with a gap were 0.2 to 1.1 eV too low; no alloy or metallic compound was checked, and of magnetic compounds only two oxides, whose O vacancies were 0.3 and 0.9 eV too high."}, "notes": ["It is in a supercell of 108 atoms that repeats every 9.8 Å.", "In the compound the chemical potential of Se is at most its element's, and wherever it is lower, the vacancy costs less by as much.", "Only the neutral defect was calculated, though in a crystal with a gap a charged one may cost less.", "An element's sites are numbered in the order in which the structure lists them.", "The values leave out spin–orbit coupling."], "caution": "The crystal's structure or ground state is in some doubt; see the notes after the results.", "structure": {"cell": {"a": 3.265, "c": 25.983}, "sites": [["W", "1a", 0, 0, 0], ["W", "1b", 0, 0, 0.5], ["W", "2h", "1/3", "2/3", 0.2543], ["Se", "2g", 0, 0, 0.1897], ["Se", "2g", 0, 0, 0.3188], ["Se", "2h", "1/3", "2/3", 0.0646], ["S", "2h", "1/3", "2/3", 0.441]], "relaxed_in": "r²SCAN+rVV10", "starting_structure": "a calculated one from the Alexandria database"}, "values": {"formation_energy_with_its_atom_put_in_its_element_eV": 2.93, "the_same_with_no_atom_moved_eV": 3.26, "element_as": "trigonal Se (space group P3_121)", "change_of_net_moment_muB": 0.0}, "ground_state": {"method": "r²SCAN+rVV10", "program": "dft", "energy_above_hull_meV_per_atom": 10, "magnetic_order": "none"}, "notes_on_the_results": {"notes": ["Of the sites that DFT relaxed, the cheapest is Se1.", "Relaxing moves the nearest atoms: 3 W by 0.06 Å inwards on average.", "The crystal's gap in r²SCAN+rVV10 is 0.61 eV, and the vacancy leaves no level deep in it, and no free electrons or holes. Its filled levels lie in the valence band or near it, so any electrons that it frees lie that low, which doesn't rule out a deep donor.", "A learned potential (PET-OMat) gave DFT its first guesses, and found no other low minimum by pushing the atoms around this vacancy. Also relaxed: Se3, at the same energy (its largest move is W's 0.12 Å); Se2, 0.01 eV higher (its largest move is W's 0.12 Å).", "The remaining notes are on the crystal's structure and ground state.", "At its size, the gap in r²SCAN+rVV10 is typically 20 to 40% too narrow, by our tests, and can be under half the real one."]}, "run_times": {"this_property": ["The learned potential PET-OMat, relaxations of a supercell with a vacancy (107 atoms, 3 defect positions): 70 s on 16 vCPUs (Intel Xeon).", "r²SCAN+rVV10 relaxation in a fixed cell, 4 runs (9 k-points): from 1.9 min (107 atoms, 5 steps) to 2.4 min (108 atoms, 4 steps) on 16 vCPUs (AMD EPYC), summing to 8.2 min.", "r²SCAN+rVV10 single point, 12 runs (107 atoms): from 56 s (9 k-points) to 3.7 min (9 k-points, spin-polarised) on 16 vCPUs (AMD EPYC), summing to 25 min.", "r²SCAN+rVV10 single point, 2 runs (12 atoms): 11 s (81 k-points) and 21 s (288 k-points) on 4 vCPUs (AMD EPYC).", "Together these used 9.3 vCPU-hours.", "Its runs, timed or not, include those on the perfect crystal, but not any shared ones behind its element's energy."]}}